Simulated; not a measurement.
{"step": "cyclo[CH2CHCHCHCHCH]* → C6H6* + H*", "abbreviations": {"C6H6": "benzene, C6H6"}, "face": "Co(0001)", "about": "Part of a network of reactions for the thermal atomic layer deposition of Co on itself. The slab was cut from the crystal at rev-vdW-DF2's lattice (a = 2.478, c = 4.003 Å), and is 6.0 Å thick, with its lowest 50% of atoms held. It's a magnet in rev-vdW-DF2, with up to 1.7 μB on an atom, and the learned potentials that proposed its structures take no spin. In rev-vdW-DF2's tests of this slab with Cl, CO and an adatom, a finer k-mesh than the energies' moved an energy of adsorption by up to 0.02 eV (1.2%), a wider cell (where the site was the same) by 0.01 eV (0.7%), and more held layers by 0.02 eV (0.9%), where the percentages are of those energies' mean size. r²SCAN+rVV10 makes the clean slab a stronger magnet than rev-vdW-DF2 does (1.80 μB an atom against 1.67), and can stand apart on it: counted from CH₄ and H₂, it puts a C atom 0.67 eV higher, against at most 0.13 on the pure metals without spin.", "method": "Plane-wave PAW DFT in our DFT code. rev-vdW-DF2 made the structures and vibrations, from starts that learned potentials proposed, and r²SCAN+rVV10, optB88-vdW and RPBE are single points on those structures. optB88-vdW is close kin to rev-vdW-DF2, so their agreement shows little, and RPBE has no dispersion, so it binds large fragments too weakly. A star marks what is adsorbed. Each fragment is alone in its cell on a clean face, where a film that grows is crowded and rough. Energies are electronic, with no zero-point energy unless they say so. The slab is Co64, with its lowest 32 atoms held, in a cell of 0.85 nm² by 22.5 Å, with a dipole correction. Its k-mesh is 2×2 shifted for structures and 3×3 shifted for energies, which are extrapolated from a Gaussian smearing of 0.2 eV. Each energy had a search for lower electronic states. rev-vdW-DF2's also tested for a magnet, and the other methods have spin only where it found one. Wavenumbers are with the slab held still, so by the reduced mass the stretch of a bond to one of its atoms is too low, by up to about half where that atom is much the lighter. Reactants and products are each at their lowest found, and apart, from runs that aren't among those timed here. Atoms count as bonded within 1.22 times the sum of their covalent radii plus 0.1 Å, and hollows of different stacking aren't told apart.", "search": "The learned potential PET-MAD began 18 scans and 40 guesses with the bonds half made, and refined the lowest, which it also tried at 24 other places. Another learned potential climbed from 32 copies of the lowest tops. DFT tried 3 of the lowest paths, and a lower one may exist. Moves between sites and conformers are taken to be faster than the step. One calculator jumped between all these structures, which is the likely cause of any warning on its trajectory's energy.", "known_errors": ["Against 15 barriers of small molecules on Ru, Rh, Ir and NiAl, derived from measurements (three are those of functionals that match molecular beams, one of them RPBE), the mean absolute error was 0.41 eV (46% of the mean size) in rev-vdW-DF2, 0.50 (55%) in r²SCAN+rVV10, 0.35 (39%) in optB88-vdW and 0.16 (18%) in RPBE. On average rev-vdW-DF2 put the 7 from the gas 0.56 eV (77%) too low, the 5 splittings on the surface 0.29 eV (31%) too low and the 3 recombinations 0.28 eV (22%) too high. In rev-vdW-DF2, 29 differences between them of over 0.2 eV (0.87 on average) were 58% off, and 86% had the right sign. So rev-vdW-DF2 missed our pass mark (0.2 eV and 25%, with differences under 50% off and 85% right in sign). RPBE met it. Trends between faces are barely tested. No measured case had a halogen, a precursor or a large ligand, or was on Mo or a silicide.", "A random 162 steps were searched again on PET-MAD alone, about three times as hard and from another seed. In rev-vdW-DF2 its top was over 0.1 eV lower (about 14% of a typical barrier) in 24, and that much higher in 11. Only 10 of the lower ones were converged saddles that lead to the products, and those were at most 0.5 eV lower.", "As a test of the program alone, VASP made r²SCAN+rVV10 single points on the same structures for 1099 steps of smaller fragments without spin. Its barriers differed from our DFT code's by a mean 0.004 eV (0.6% of their mean size), and by at most 0.03."], "outcome": "The top is a saddle that was converged on DFT's forces, with a negative curvature along its mode. DFT relaxations from its two sides gave the structures before and after it. Those could stop at 0.05 eV/Å, so either may be a shelf and no true minimum.", "top_above_the_reactants_eV": {"rev-vdW-DF2": 0.39, "r²SCAN+rVV10": 0.49, "optB88-vdW": 0.5, "RPBE": 0.55, "range": "0.16 eV, 33% of their mean size (0.11 eV without RPBE)"}, "reaction_energy_eV": {"rev-vdW-DF2": -0.63, "r²SCAN+rVV10": -0.58, "optB88-vdW": -0.56, "RPBE": -0.47, "range": "0.16 eV, 29% of their mean size (0.07 eV without RPBE)", "signs": "agree"}, "rates": {"about": "By transition-state theory, at kT/h over the highest in free energy of the top and the two sides, with no tunnelling, diffusion or count of equivalent paths. Where two fragments meet, a constant is per site, and is to be multiplied by both coverages. The adsorbate's atoms vibrate harmonically on a rigid slab, with imaginary modes and those under 50 cm⁻¹ raised to that, which understates the entropy of what is loosely bound.", "°C": [200, 300, 400], "forward": {"rev-vdW-DF2_zero_point_change_to_the_top_eV": -0.15, "rev-vdW-DF2_prefactor_over_the_top_at_300_°C_per_s": "1.2e+13", "log10_rate_constant_per_s": {"rev-vdW-DF2": [10.5, 11.0, 11.4], "r²SCAN+rVV10": [9.4, 10.1, 10.6], "optB88-vdW": [9.3, 10.0, 10.5], "RPBE": [8.7, 9.5, 10.1], "range": [1.8, 1.5, 1.3], "range_without_RPBE": [1.2, 1.0, 0.9]}}, "backward": {"rev-vdW-DF2_zero_point_change_to_the_top_eV": -0.02, "rev-vdW-DF2_prefactor_over_the_top_at_300_°C_per_s": "5.1e+12", "log10_rate_constant_per_s": {"rev-vdW-DF2": [2.1, 4.0, 5.3], "r²SCAN+rVV10": [1.5, 3.5, 4.9], "optB88-vdW": [1.7, 3.6, 5.0], "RPBE": [2.0, 3.9, 5.3], "range": [0.6, 0.5, 0.4], "range_without_RPBE": [0.6, 0.5, 0.4]}}}, "in_rev-vdW-DF2": {"apart": {"cyclo[CH2CHCHCHCHCH]*": "C to 1 Co (×5)", "C6H6*": "C to 1 Co (×3)", "H*": "H to 3 Co"}, "along_the_path": {"before": {"eV_against_the_top_on_the_structures_mesh": -0.35, "parting_C7–H9_Å": 1.11, "bonded": "C to 1 Co (×5)"}, "top": {"eV_against_the_top_on_the_structures_mesh": 0.0, "parting_C7–H9_Å": 1.39, "bonded": "C to 1 Co (×6); H to 1 Co"}, "after": {"eV_against_the_top_on_the_structures_mesh": -0.98, "parting_C7–H9_Å": 3.37, "bonded": "C to 1 Co (×6); H to 3 Co"}}, "at_the_top": {"bonds_to_the_slab_Å": {"C1–Co(s)": [2.28], "C3–Co(s)": [2.01], "C5–Co(s)": [2.2], "C7–Co(s)": [2.07], "H9–Co(s)": [1.6], "C10–Co(s)": [2.19], "C12–Co(s)": [2.02]}, "own_bonds_Å": {"C1–C3": 1.44, "C3–C5": 1.44, "C5–C7": 1.49, "C7–H9": 1.39, "C7–C10": 1.49, "C1–C12": 1.44, "C10–C12": 1.44}, "bader_charge_e": -0.56, "bader_charges_e": {"C1": -0.15, "C3": -0.11, "C5": -0.16, "C7": -0.09, "C10": -0.16, "C12": -0.11}, "work_function_eV": {"clean": 5.21, "with_it": 3.92}, "d_band_centre_of_the_bonded_atoms_when_clean_eV": -1.39, "moment_of_the_cell_μB": {"clean": 106.89, "with_it": 104.61}, "largest_move_of_a_slab_atom_Å": 0.12, "wavenumbers_cm-1": "833i 66 93 102 220 260 262 475 515 530 541 660 670 720 771 800 825 845 876 915 927 974 1068 1094 1097 1106 1255 1272 1342 1345 1378 1402 1726 2917 2947 2955 2964 3046 3047", "structure_Å": "C1 0.00 0.00 2.00; H2 -0.93 0.52 2.29; C3 0.01 -1.44 2.08; H4 -0.88 -1.96 2.45; C5 1.26 -2.14 1.94; H6 1.26 -3.20 2.26; C7 2.55 -1.42 2.11; H8 3.12 -1.75 2.99; H9 3.58 -1.99 1.36; C10 2.49 0.06 1.95; H11 3.38 0.60 2.28; C12 1.23 0.74 2.09; H13 1.21 1.78 2.45; Co(s) -1.00 0.61 0.05; Co(s) 0.20 -1.59 0.09; Co(s) 2.77 -1.57 0.05; Co(s) 1.52 0.67 0.09"}}, "run_times": ["a search for a fragment's poses with the learned potential PET-MAD (77 atoms): 594 s on 16 vCPUs (AMD EPYC).", "a search for a step's saddles with the learned potential PET-MAD (77 atoms): 1,828 s on 16 vCPUs (Intel Xeon).", "rev-vdW-DF2 search for a saddle and its ends in our DFT code, with the learned potential PET-MAD choosing the steps, 2 runs (77 atoms): 658 to 1,487 s each on 16 vCPUs (AMD EPYC).", "rev-vdW-DF2 relaxation of a slab in our DFT code (64 atoms): 82 s on 16 vCPUs (Intel Xeon).", "rev-vdW-DF2 single point on a slab in our DFT code, with a search for lower electronic states, 3 runs (64 to 77 atoms): 138 to 703 s each on 16 vCPUs (Intel Xeon).", "r²SCAN+rVV10 single point on a slab in our DFT code, with a search for lower electronic states, 2 runs (64 to 77 atoms): 241 to 658 s each on 16 vCPUs (AMD EPYC, Intel Xeon).", "optB88-vdW single point on a slab in our DFT code, with a search for lower electronic states, 2 runs (64 to 77 atoms): 170 to 277 s each on 16 vCPUs (AMD EPYC, Intel Xeon).", "RPBE single point on a slab in our DFT code, with a search for lower electronic states, 2 runs (64 to 77 atoms): 124 to 126 s each on 16 vCPUs (AMD EPYC).", "searches for saddles and their ends with a learned potential, and not DFT (77 atoms): 20 s on one shared H100.", "rev-vdW-DF2 force constants of an adsorbate by finite differences in our DFT code, 3 runs (77 atoms): 672 to 1,415 s each on 16 vCPUs (AMD EPYC, Intel Xeon)."]}